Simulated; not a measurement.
{"formula": "Pu2ClF6", "space_group": "Immm", "property": "optical response and colour of a metal", "method": {"name": "r²SCAN+U (U = 1 eV on Pu)", "program": "dft", "known_error": "In our tests on 21 metals, its reflectance near 633 nm missed the measured one by 4 percentage points in the median, but by 19 to 28 in copper, TiN and AuAl₂, and in an earlier test by 38 in VN."}, "notes": ["The spectrum is that of independent particles, without local fields or spin–orbit coupling. The free electrons' damping isn't calculated, but taken as 0.1 eV. The transitions between bands are smeared by 0.1 eV, and their lifetimes, which would smooth peaks and dips, are left out.", "A reflectance is a flat surface's at normal incidence, and the colour is that of its mirror reflection in daylight. They and ε are means over polarisations. The film is free-standing and has that mean ε, and the sunlight is AM1.5G. The sphere is far smaller than the wavelength, and a value for a range is a mean over photon energy.", "The lowest plasmon is taken as the first energy at which ε₁ rises through zero with an ε₂ under 2, or under 5 if that zero is sharp. The strongest peak of energy loss can lie far higher.", "The remaining notes are on the crystal's structure and ground state.", "r²SCAN+U can choose the wrong magnetic order, or give one to a crystal that really has none."], "caution": "The crystal's structure or ground state is in some doubt; see the notes after the results.", "structure": {"cell": {"a": 4.11, "b": 7.22, "c": 9.284}, "sites": [["Pu", "4i", 0, 0, 0.2919], ["Cl", "2a", 0, 0, 0], ["F", "4h", 0, 0.1682, 0.5], ["F", "8l", 0, 0.3328, 0.2164]], "relaxed_in": "r²SCAN+U (U = 1 eV on Pu)", "starting_structure": "a calculated one from the Alexandria database"}, "values": {"unscreened_plasma_energy_of_free_electrons_eV": 0.42, "least_unscreened_plasma_energy_over_polarisations_eV": 0.08, "polarisation_of_plasmon_and_onset": "along c", "lowest_plasmon_eV": 0.83, "interband_onset_eV": null, "width_of_clear_window_above_plasmon_eV": 1.42, "reflectance_percent": {"450 nm": 8, "550 nm": 9, "633 nm": 9, "650 nm": 9}, "permittivity_at_633_nm": {"ε1": 3.5, "ε2": 0.25}, "interband_ε2": {"0.5 eV": 0.01, "0.75 eV": 0.01, "1 eV": 0.07, "1.25 eV": 0.06, "1.5 eV": 0.05, "2 eV": 0.33, "3 eV": 0.25, "5 eV": 0.59}, "colour_CIELAB": {"L*": 36, "a*": 0, "b*": 2, "C*": 2}, "sunlight_absorbed_by_an_opaque_piece_percent": 89, "daylight_through_a_10_nm_film_percent": 94, "width_of_hyperbolic_range_eV": 0.52, "absorption_of_a_small_sphere_in_water_um2_per_um3": {"400 to 700 nm": 2.1, "700 to 1350 nm": 0.22}, "mean_interband_ε2_from_800_to_2500_nm": 0.04}, "ground_state": {"method": "r²SCAN+U", "program": "dft", "energy_above_hull_meV_per_atom": 25, "magnetic_order": "ferromagnetic", "kind_of_order_is_decided_in_this_method": false}, "notes_on_the_results": {"notes": ["The free electrons' plasma energy is 0.42 eV (0.3 along a, 0.1 along b and 0.6 along c). The plasmon is given for light polarised along c, where the crystal conducts best. With the transitions between bands, the lowest plasmon lies at 0.83 eV, where that polarisation's ε₁ rises through zero and ε₂, with the free electrons' part, is 0.08. By axis, the lowest plasmons are: none under 8 eV (a zero at 0.19 eV is too damped) along a, none under 8 eV along b and 0.83 eV along c.", "Up to 8 eV, the mean ε₂ of the transitions between bands has local peaks of 0.58 at 2.4 eV, 1.1 at 5.2 eV, 1.3 at 5.8 eV and 2.9 at 7.8 eV. For light polarised along c, the ε₂ of the transitions between bands is already over 1 at 0.3 eV, the lowest energy that is looked at, so no onset is given. But it falls under 1 higher up. Counting only energies below 5 eV, it stays there longest from 0.40 eV, and that stretch ends at 2.26 eV. It stays under 1 from the plasmon up to 2.26 eV, which is a clear window of 1.42 eV.", "At 633 nm, depending on the polarisation, it reflects 8% along a, 9% along b and 11% along c, a contrast of 3 points.", "Between 0.5 and 5 eV, a small sphere of it in water absorbs with its most prominent peak at 0.61 eV, where its cross-section for each volume is 114 μm² per μm³ and ε is −3.6 + 0.18i for the polarisation that absorbs most. The sphere's plasmon needs ε₁ near −3.5 and a small ε₂.", "From 0.3 eV, the lowest energy that is looked at, to 0.82 eV the crystal is hyperbolic: ε₁ is negative for one polarisation and positive for another, and in both larger in size than ε₂. The loss matters least at 0.51 eV, where ε is 2.6 + 0.09i along a, 3.1 + 0.00i along b and −7.3 + 0.31i along c. Its upper end is set by the negative ε₁, and just beyond it ε is −0.03 + 0.08i along c.", "These are the figures of the magnetic order that is given, and can change much with that order. The plasma energy and colour can be far off if the moments are false. Correlation, which makes the electrons of a narrow f band heavier, is left out, so the real plasma energies are probably lower. Its magnetic order, with its orbitals, has less symmetry than the structure, and so adds to any difference between polarisations. Domains, or warmth, would average that part out. r²SCAN+U misplaces the f levels of Pu, so the transitions from or to them are unreliable.", "The remaining notes are on the crystal's structure and ground state.", "The ground state's moments on plutonium are the spins alone, without the orbital moments that spin–orbit coupling brings. The real moments on plutonium, and their order, may be quite different, or they may vanish.", "The magnetic order is undecided, since the lowest states are too close to rank with confidence.", "An order of the f orbitals shifts atoms by up to 0.05 Å, which is averaged out in the structure that is given.", "The crystal comes out as a metal with its U, which suits insulators: a U favours moments, and an order of charges or orbitals that would open a gap can be missed."]}, "run_times": {"this_property": ["r²SCAN+U single point with independent-particle optics (9 atoms, 720 k-points, 67 empty bands, k·p interpolation between the k-points, spin-polarised): 30 min on 16 vCPUs (AMD EPYC)."]}}